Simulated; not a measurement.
{"formula": "Sc2ZrGa4", "space_group": "Immm", "property": "magnetic ground state among collinear orders", "method": {"name": "r²SCAN", "program": "dft", "known_error": "On metals with no moment on V to Ni or in an f shell in our tests, it told rightly whether a magnet has a net moment or is an antiferromagnet in 4 of 7, gave moments to 7 of 18 that have no magnetic order, and made weak magnets' moments several times too large. Its competing phases and elements may have used any of our builds. Put on one zero, their energies agreed within 0.13 meV per atom in nine of ten, but about one magnetic run in fifty ended in another state."}, "notes": ["The moments are spins alone, and a site's is that within a sphere whose radius is about 0.4 of its atom's shortest bond."], "caution": "Some of these results are doubtful; see the notes after them.", "structure": {"cell": {"a": 3.825, "b": 3.96, "c": 17.481}, "sites": [["Sc", "4i", 0, 0, 0.3122], ["Zr", "2b", 0, 0.5, 0.5], ["Ga", "4i", 0, 0, 0.148], ["Ga", "4j", 0.5, 0, 0.4329]], "relaxed_in": "r²SCAN", "starting_structure": "a calculated one from the Alexandria database"}, "values": {"magnetic_order": "antiferromagnetic", "kind_of_order_is_decided_in_this_method": false, "net_moment_μB_per_formula_unit": 0.0, "site_moments_μB": {"Sc": [0.18, -0.18]}, "list_of_orders": [{"order": "the ground state's order (spins opposed in all of the Sc–Sc pairs at 6.57 Å and none at 6.61 Å)", "energy_meV_per_magnetic_atom": -3.0}, {"order": "parallel spins", "energy_meV_per_magnetic_atom": 0}, {"order": "no moments", "energy_meV_per_magnetic_atom": 11.1}]}, "ground_state": {"method": "r²SCAN", "program": "dft", "energy_above_hull_meV_per_atom": 44}, "notes_on_the_results": {"notes": ["By their coarse meshes of k-points, the list's energies can be several meV off.", "The magnetic order is undecided, since the lowest states are too close to rank with confidence. One of them has a net moment of 0.8 μB per formula unit, and the values are for another. Spins are parallel out to 6.45 Å, and opposed in all of the Sc–Sc pairs at 6.57 Å and in none at 6.61 Å. The spins form (001) layers 2.2 to 6.6 Å apart, two up and two down. DFT often gives a metal weak moments that the real one lacks, so this one's may not be real.", "This is the lowest state found from 16 collinear starts. The list's distances and energies, per Sc, are from rougher runs with fewer k-points, on the structure relaxed from parallel spins. With the full k-points, and relaxed only where that promised a gain, this state lies 1.6 meV per Sc below parallel spins. Relaxing this order promised next to no gain, so its structure is the one to which the parallel start relaxed."]}}